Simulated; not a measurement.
{"formula": "MnAu6Zn5", "space_group": "P2/m", "property": "Bader charges", "method": {"name": "r²SCAN, with Bader's analysis of the density", "program": "our DFT code", "known_error": "In our tests on over 100 crystals, our DFT code's and VASP's mean charges of an element differed by 0.01 e in the median, and by about 0.3 e at most, in perchlorates, where our DFT code's match a calculation with all the electrons."}, "notes": ["Sites are numbered by element in the order of the structure's list, and are given only where an element's atoms differ by 0.05 e or more.", "A Bader charge is not an oxidation state: in a salt it's usually smaller, and in an alloy it also counts how the atoms share the space.", "Our own script averages the atoms' charges, and gives any maximum of the density on a bond between two like atoms of a non-metal or metalloid to those atoms.", "Electrons between the atoms, as in an electride, count as an atom's unless the density has a maximum there.", "The values leave out spin–orbit coupling.", "The remaining notes are on the crystal's structure and ground state.", "r²SCAN can give a metal moments that are too large, or that the real one lacks, and can choose the wrong order."], "caution": "The crystal's structure or ground state is in some doubt; see the notes after the results.", "structure": {"cell": {"a": 4.462, "b": 6.366, "c": 7.012, "beta": 108.19}, "sites": [["Mn", "1a", 0, 0, 0], ["Au", "2j", 0.5, 0.2574, 0], ["Au", "4o", 0.1719, 0.2492, 0.3399], ["Zn", "1b", 0, 0.5, 0], ["Zn", "2m", 0.3367, 0, 0.6771], ["Zn", "2n", 0.3323, 0.5, 0.6685]], "relaxed_in": "r²SCAN", "starting_structure": "a calculated one from the Alexandria database"}, "values": {"mean_charges_e": {"Mn": 1.01, "Au": -0.68, "Zn": 0.61}, "charges_of_unlike_sites_e": {"Au1": -0.73, "Au2": -0.65}, "mean_basin_volumes_Å3": {"Mn": 11.0, "Au": 20.2, "Zn": 11.4}}, "ground_state": {"method": "r²SCAN", "program": "our DFT code", "energy_above_hull_meV_per_atom": 10, "magnetic_order": "antiferromagnetic"}, "notes_on_the_results": {"notes": ["The remaining notes are on the crystal's structure and ground state.", "The crystal's structure is within 0.1 Å of space group Cmmm.", "Against the structure on which the magnetic orders were first compared, the lowest one's relaxation strains the crystal by up to 1.3%."]}, "run_times": {"this_property": ["Our DFT code, r²SCAN single point with Bader charges (24 atoms, 240 k-points, spin-polarised): 95 s on 16 vCPUs (AMD EPYC)."]}}